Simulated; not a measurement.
{"formula": "Hf3Re2Zn", "space_group": "P4/mmm", "property": "orbital make-up of the electronic states", "method": {"name": "r²SCAN, with Löwdin's projections of the states", "program": "our DFT code", "known_error": "In our tests on 61 crystals, our DFT code and VASP agreed within 0.05 eV on a centre and 1 point on a share nine times in ten, but another choice of orbitals often changes a share by 10 to 60% of itself, and typically moves a centre by 0.1 eV, or by 0.3 for an early metal's d and 0.7 for a metal's p."}, "notes": ["Our DFT code projects the states on free atoms' orbitals, made orthogonal by Löwdin's method, and our own script averages over energy, so counts and shares are approximate.", "A shell's centre is the mean energy of the middle 80% of its filled states, over all its element's atoms, and its marks are the means around their 10% and 90% points. Its count includes its share of the bonds, so a formally empty shell has one too.", "In our tests against measurement (in arXiv:1505.05245 and arXiv:2007.11150), r²SCAN put the d states of Zn and Cd 1.6 to 3.2 eV too high.", "Energies are from the Fermi level, and states are counted down to −12 eV, or −17 for Hf 5d and Zn 3d. A shell may have gaps between its marks, so its centre is a mean and needn't be a level. Weight in a distant band can pull a mark far out, and the centre too.", "Densities of states are of both spins, and are converged to about 5%, except beside narrow peaks and in dips. Those at the Fermi level are averaged over about 0.1 eV, so beside a steep edge they take in its tail.", "The rest of the states lies in shells that aren't named, such as most elements' outer s, or in no orbital, as between the atoms. Most metals' empty p shells aren't projected on, so their neighbours' counts and shares take in part of that weight.", "These states are calculated without spin–orbit coupling, which would split Hf 5d and Re 5d."], "structure": {"cell": {"a": 3.305, "c": 9.737}, "sites": [["Hf", "1a", 0, 0, 0], ["Hf", "2g", 0, 0, 0.3249], ["Re", "2h", 0.5, 0.5, 0.1715], ["Zn", "1d", 0.5, 0.5, 0.5]], "relaxed_in": "r²SCAN", "starting_structure": "a calculated one from the Alexandria database"}, "values": {"filled_shells": {"Hf 5d": {"electrons_per_atom": 3.1, "centre_eV": -2.14, "lower_mark_eV": -4.5, "upper_mark_eV": -0.5}, "Re 5d": {"electrons_per_atom": 6.1, "centre_eV": -1.87, "lower_mark_eV": -3.7, "upper_mark_eV": -0.5}, "Zn 3d": {"electrons_per_atom": 9.9, "centre_eV": -7.14, "lower_mark_eV": -7.3, "upper_mark_eV": -7.0}}, "states_at_the_fermi_level_per_eV_per_atom": 0.58, "mean_states_per_eV_per_atom_in_ranges_from_the_fermi_level": {"−1.5 to 0 eV": 1.11, "−0.3 to 0 eV": 0.84, "0 to 0.3 eV": 0.47, "0 to 1.5 eV": 0.29}, "shares_at_the_fermi_level_percent": {"Hf 5d": 43, "Re 5d": 34, "Zn 3d": 1, "the rest": 22}, "states_at_the_fermi_level_per_eV_per_atom_of_its_element": {"Hf 5d": 0.5, "Re 5d": 0.6, "Zn 3d": 0.021}}, "ground_state": {"method": "r²SCAN", "program": "our DFT code", "energy_above_hull_meV_per_atom": 3, "magnetic_order": "none"}, "notes_on_the_results": {"notes": ["Within 1.5 eV of the Fermi level the density of states, per eV and atom and averaged over about 0.1 eV, is highest (1.42) at −1.25 eV. It stays above half of that from −2.18 to −0.08 eV, which reaches beyond those 1.5 eV. Within 1.5 eV of the Fermi level it is lowest (0.060) at +0.90 eV."]}, "run_times": {"this_property": ["Our DFT code, r²SCAN single point with density of states (6 atoms, 484 k-points, 2,800-point k-mesh for the density of states): 25 s on 4 vCPUs (AMD EPYC)."]}}